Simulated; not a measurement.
{"formula": "CsNaAl2Br8", "space_group": "R-3", "property": "Bader charges", "method": {"name": "r²SCAN+rVV10, with Bader's analysis of the density", "program": "our DFT code", "known_error": "In our tests on over 100 crystals, our DFT code's and VASP's mean charges of an element differed by 0.01 e in the median, and by about 0.3 e at most, in perchlorates, where our DFT code's match a calculation with all the electrons."}, "notes": ["A Bader charge is not an oxidation state: in a salt it's usually smaller, and in an alloy it also counts how the atoms share the space.", "Our own script averages the atoms' charges, and gives any maximum of the density on a bond between two like atoms of a non-metal or metalloid to those atoms.", "The remaining notes are on the crystal's structure and ground state.", "The gap of a halide in r²SCAN+rVV10 is typically 25 to 35% too narrow, by our tests."], "structure": {"cell": {"a": 6.786, "c": 29.089}, "sites": [["Cs", "3a", 0, 0, 0], ["Na", "3b", 0, 0, 0.5], ["Al", "6c", 0, 0, 0.251], ["Br", "6c", 0, 0, 0.3303], ["Br", "18f", 0.0005, 0.3535, 0.4408]], "relaxed_in": "r²SCAN+rVV10", "starting_structure": "a calculated one from the Alexandria database"}, "values": {"mean_charges_e": {"Cs": 0.87, "Na": 0.88, "Al": 2.36, "Br": -0.81}, "mean_basin_volumes_Å3": {"Cs": 38.8, "Na": 9.8, "Al": 5.3, "Br": 40.9}}, "ground_state": {"method": "r²SCAN+rVV10", "program": "our DFT code", "energy_above_hull_meV_per_atom": 0, "magnetic_order": "none"}, "run_times": {"this_property": ["Our DFT code, r²SCAN+rVV10 single point with Bader charges (12 atoms, 108 k-points): 35 s on 4 vCPUs (Intel Xeon)."]}}